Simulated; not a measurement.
{"formula": "Hf2IrAu", "space_group": "P4/mmm", "property": "Mössbauer parameters", "of": {"nucleus": "193Ir"}, "method": {"name": "r²SCAN", "program": "dft", "known_error": "These runs use's own PAW data, which differ from the ground state's."}, "notes": ["Spin–orbit coupling is left out, which can move the gradients at and beside Hf, Ir and Au. In our tests it moved some heavy elements' by next to nothing, and Bi's in Bi₂Se₃ by over half."], "values": {"sites": {"Ir": {"isomer_shift_mm_per_s": 1.53, "quadrupole_splitting_mm_per_s": -1.23, "Vzz_1e21_V_per_m2": -7.95, "asymmetry": 0, "Vzz_axis": "along c"}}}, "structure": {"cell": {"a": 3.214, "c": 7.119}, "sites": [["Hf", "2g", 0, 0, 0.2345], ["Ir", "1c", 0.5, 0.5, 0], ["Au", "1d", 0.5, 0.5, 0.5]], "relaxed_in": "r²SCAN", "starting_structure": "a calculated one from the Alexandria database"}, "ground_state": {"method": "r²SCAN", "program": "dft", "energy_above_hull_meV_per_atom": 115, "magnetic_order": "none"}, "notes_on_the_results": {"notes": ["The parameters are for atoms at rest. Velocities are for the γ ray of 73 keV. The splitting has the sign of eQVzz, for the ground level's tabulated quadrupole moment Q of +751 mb (Stone, IAEA, INDC(NDS)-0833, 2021).", "By Löwdin's projections in the DFT code, Ir's d orbitals hold 7.99 electrons, and dxy + dx²−y² − (dxz + dyz)/2 − dz² is +0.02, with z along the axis of Vzz. These counts move charge from anions to cations, so they compare only between sites with like neighbours, and to about 0.03 electron. A positive imbalance makes Vzz more positive, but uneven p orbitals, which aren't counted, often outweigh it.", "The isomer shift is against Ir metal, from the density at the nucleus by a straight line that is fitted to the measured shifts of 7 sites. So few sites make the known error itself unsure, and five of them are complex ions, which we calculated in salts of our own choice."]}, "run_times": {"this_property": ["r²SCAN single point with electric field gradients (4 atoms, 13,750 k-points): 79 s on 4 vCPUs (Intel Xeon).", "r²SCAN single point with electric field gradients on a coarser k-mesh as a check (4 atoms, 5,184 k-points): 3.2 min on 4 vCPUs (Intel Xeon).", "r²SCAN single point (4 atoms, 2,890 k-points): 52 s on 4 vCPUs (Intel Xeon).", "Together these used 22 vCPU-minutes."]}}